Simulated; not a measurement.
{"title": "Electromigration barriers: the Al adatom on Ni2Al3(10-10)", "crystal": {"formula": "Ni2Al3", "structure": "D513", "space group": "P-3m1 (164)", "r²SCAN conventional cell's edges in Å, and its angles": [4.006, 4.006, 4.866, 90.0, 90.0, 120.0]}, "face": "An ideal cut, bare and relaxed, with no search for a reconstruction or segregation. It has Al outermost. Of this plane's 3 ideal cuts it's the lowest in r²SCAN, at the exact composition. Those cuts are all between whole layers. A face with only part of its top layer wasn't among them, and can be lower.", "method": "Plane-wave PAW DFT, in a periodic slab of 104 atoms, 8.0 Å thick, with its lowest layers held, about 15 Å of vacuum and a dipole correction, at the perfect crystal's lattice at 0 K, with no spin–orbit coupling or zero-point energy. The learned potential PET-MAD proposed the starting structures, and gives none of the values. Structures and vibrations are r²SCAN's, without spin, with 0.25 eV of Gaussian smearing and k-points about 0.25 Å⁻¹ apart. Energies are single points on an interpolated mesh that is twice as fine, extrapolated from 0.15 eV of smearing to none, each with a search for lower electronic and magnetic states at 0.39 Å⁻¹. PBEsol and RPBE take those structures, scaled to their own volumes of the crystal. The smooth cutoff's middle is 480 eV in r²SCAN and 360 eV in the others. The vibrations of form 2 and the saddle of hop 4 were run separately, in 11 minutes on an H100, and aren't among its listed runs.", "lab_check": "This method missed its lab check. The main method differed from 11 measured barriers of a metal's own adatom, on faces of Al, Cu, Ir, Rh and W, by 22% on average (9 too high), and gave no value for 1 more. Our limit for passing is 20%. Vacancies, formation energies and compounds' faces are unchecked.", "our_tests": "In r²SCAN, on pure metals, larger slabs moved 47 defects' easiest barriers on average by 5% of their mean size (0.29 eV at most, and 8 by over 10%), their formation energies by 10% (0.22 eV, and 22), and 39 activation energies by 4% (0.28 eV, and 7). Denser k-points moved barriers and activation energies by under 1% on average, and δD's prefactor by up to twofold. Compounds' faces weren't tested so. A search can miss a lower form or route. ", "about": "As this defect travels it carries 1 Al atom with it. A migration barrier is the highest saddle of the lowest route found on which the defect advances without end, over the lowest form that has the same atoms, which needn't lie on that route. How much it carries depends on its number too, so the activation energy adds its formation energy, with atoms taken from or given to the bulk. That is an effective energy at 300 °C, with the chemical potentials that the bulk's single defects set at the exact composition. δD is its number per area in equilibrium, with its vibrations' entropy, times its diffusion coefficient and an atom's volume, on a terrace with no steps or thermal expansion. Neither δD nor the activation energy is given where it forms for under 0.15 eV in this slab, since a face with so cheap a defect wouldn't stay as it was cut. Rates are from classical harmonic transition-state theory, with the forms in equilibrium with each other, and are poor for barriers under about 0.15 eV. All methods use r²SCAN's vibrations of all the free atoms, in which any mode under 1.0 THz counts as that, but for a saddle's unstable one. Diffusion is that of a walk on the listed hops. A hop with no prefactor of its own takes that of r²SCAN's limiting one, and a form with no vibrations of its own takes the entropy of r²SCAN's lowest. The walk's count of parallel paths can be threefold off. The temperatures stand for a working chip, an accelerated test and the hottest step in making its wiring, at zero pressure. The current's force isn't calculated here. Lengths are in Å, volumes in Å³, charges in e and moments in μB. Directions have three indices. Bader charges are rough, and are left out where the program found their basins unstable.", "search": {"about": "The potential tried the extra atom's hops, alone and in exchange with a neighbour. The defect could have at most two further misplaced atoms or empty sites, within about 5 Å, and no deeper than 1.6 Å. It sought no saddle over 7 eV. r²SCAN screened the likely hops by single points, and refined the lowest routes by climbing-image elastic bands.", "on the potential": {"forms": 6, "elastic bands": 27}, "in r²SCAN": {"single points": 8, "relaxations": 3, "elastic bands": 4}}, "effective formation energy of its lowest form, eV": {"RPBE": 0.02}, "supercell": [[8.012, -9.7328, 0.0], [8.012, 9.7328, 0.0], [0.0, 0.0, 23.0]], "top layers of the clean face, in r²SCAN": {"Al": {"mean Bader charge": 1.42}, "Ni": {"mean Bader charge": -2.94}}, "forms, with energies over each method's lowest": [{"form": 1, "energy, eV": {"r²SCAN": 0.0, "PBEsol": 0.0, "RPBE": 0.0}, "in r²SCAN": {"parts": [{"part": "Al adatom", "height over the top": 0.32, "straight beneath": "Al, 2.7 down", "neighbours": {"Ni": "2 at 2.59", "Al": "1 at 2.64, 1 at 2.69, 3 at 2.73"}, "Bader charge": 0.48}], "other atoms far off any site, with that distance": [["Al", 1.18], ["Al", 0.94]], "structure": {"elements, in order": "Al24Ni16Al41Ni24", "positions": [[2.003, 1.7115, 6.5], [0.0, 0.0, 7.6564], [10.015, -6.5778, 8.8129], [6.009, -3.1549, 6.5], [4.006, -4.8664, 7.6564], [6.009, -1.7114, 8.8129], [6.009, 1.7115, 6.5], [4.006, 0.0, 7.6564], [6.009, 3.155, 8.8129], [6.009, 6.5779, 6.5], [4.006, 4.8664, 7.6564], [14.021, -1.7114, 8.8129], [10.015, -3.1549, 6.5], [8.012, -4.8664, 7.6564], [10.015, -1.7114, 8.8129], [10.015, 1.7115, 6.5], [8.012, 0.0, 7.6564], [10.015, 3.155, 8.8129], [10.015, 6.5779, 6.5], [8.012, 4.8664, 7.6564], [2.003, -1.7114, 8.8129], [14.021, 1.7115, 6.5], [12.018, 0.0, 7.6564], [6.009, -6.5778, 8.8129], [10.015, -5.5775, 6.5], [2.003, 0.7111, 8.8129], [6.009, -0.7111, 6.5], [6.009, -4.1553, 8.8129], [6.009, 4.1553, 6.5], [6.009, 0.7111, 8.8129], [14.021, -0.7111, 6.5], [6.009, 5.5775, 8.8129], [10.015, -0.7111, 6.5], [10.015, -4.1553, 8.8129], [10.015, 4.1553, 6.5], [10.015, 0.7111, 8.8129], [2.003, -0.7111, 6.5], [10.015, 5.5775, 8.8129], [6.009, -5.5775, 6.5], [14.021, 0.7111, 8.8129], [8.0119, -8.0438, 9.9057], [2.0051, -0.0028, 11.1501], [8.0122, -6.5725, 12.0763], [2.0361, 1.7681, 13.3839], [4.0063, -3.1634, 9.9412], [6.0146, -4.8345, 11.1311], [4.0175, -1.7172, 12.214], [6.0162, -3.126, 13.4476], [12.0441, 4.5507, 14.5008], [4.0003, 1.7007, 9.9449], [6.01, 0.0025, 11.1417], [4.0044, 3.1583, 12.2076], [5.9921, 1.7473, 13.4351], [3.9528, -0.316, 14.5027], [12.0178, -3.1635, 9.9412], [6.006, 4.8537, 11.1229], [12.0061, -1.7174, 12.2139], [5.9713, 6.5838, 13.4035], [3.9798, 4.5512, 14.5006], [8.0119, -3.1649, 9.9778], [10.0093, -4.8342, 11.1309], [8.0119, -1.7286, 12.2427], [10.0076, -3.1258, 13.4477], [8.0122, -6.3384, 14.6503], [8.0119, 1.7112, 9.983], [10.0138, 0.0025, 11.1417], [8.012, 3.1727, 12.3394], [10.0318, 1.7473, 13.4354], [8.0121, -0.3016, 14.5215], [8.0119, 6.5627, 9.9206], [10.0179, 4.854, 11.123], [8.0122, 8.0282, 12.1554], [10.0524, 6.584, 13.4035], [8.012, 4.9929, 14.5665], [12.0238, 1.7008, 9.9449], [14.0188, -0.0028, 11.1497], [12.0194, 3.1583, 12.2075], [13.9875, 1.768, 13.3837], [12.0712, -0.3167, 14.5026], [8.0112, 7.712, 14.8314], [8.0117, 10.3468, 14.7084], [8.012, -5.5723, 9.9223], [8.0121, -9.002, 12.2602], [9.9627, -5.5631, 13.4325], [4.0009, -0.7124, 9.9604], [4.0082, -4.1269, 12.2882], [5.9876, -0.6833, 13.469], [4.0008, 4.1509, 9.9495], [3.9944, 0.7203, 12.3055], [6.0147, 4.1788, 13.437], [12.023, -0.7124, 9.9604], [12.0156, -4.1269, 12.288], [14.1854, -0.6911, 13.5812], [8.0118, -0.7159, 9.9628], [8.0121, -4.1579, 12.3728], [10.0363, -0.6831, 13.4689], [8.0121, 4.1435, 9.9573], [8.0118, 0.7268, 12.3156], [10.0092, 4.1788, 13.4369], [8.0121, 9.0188, 9.9539], [8.0119, 5.5962, 12.2189], [1.8385, -0.6909, 13.5811], [12.0232, 4.151, 9.9496], [12.0293, 0.7202, 12.3052], [6.0613, -5.563, 13.4331]]}}}, {"form": 2, "energy, eV": {"r²SCAN": 0.04, "PBEsol": 0.05}, "in r²SCAN": {"parts": [{"part": "Al adatom", "height over the top": 0.33, "straight beneath": "no atom", "neighbours": {"Al": "1 at 2.58, 1 at 2.67, 3 at 2.71", "Ni": "2 at 2.69, 1 at 3.27"}}], "other atoms far off any site, with that distance": [["Al", 0.72]], "its vibrations' entropy over form 1's, in k": -0.6, "its share of these defects at 300 °C": 0.19}}, {"form": 3, "energy, eV": {"r²SCAN": 0.29, "PBEsol": 0.41, "RPBE": 0.4}, "in r²SCAN": {"parts": [{"part": "Al adatom", "height over the top": 1.37, "straight beneath": "Ni, 2.4 down", "neighbours": {"Ni": "1 at 2.46", "Al": "2 at 2.50"}}]}}], "hops, with energies likewise": [{"hop": 1, "from form": 2, "to form": 1, "moves": ["Al goes 1.11 Å, from Al's site to off the sites"], "saddle, eV": {"r²SCAN": 0.09, "PBEsol": 0.06, "RPBE": 0.13}}, {"hop": 2, "from form": 3, "to form": 2, "moves": ["Al goes 2.84 Å"], "saddle, eV": {"r²SCAN": 0.61, "PBEsol": 0.57, "RPBE": 0.62}, "r²SCAN Vineyard prefactor from form 1, THz": 6.4}, {"hop": 3, "from form": 1, "to form": 2, "moves": ["Al goes 2.1 Å", "Al goes 2.09 Å, from off the sites to Al's site", "Al goes 1.89 Å, from off the sites to Al's site"], "saddle, eV": {"r²SCAN": 0.66, "PBEsol": 0.58, "RPBE": 0.64}, "r²SCAN Vineyard prefactor from form 1, THz": 5.6}, {"hop": 4, "from form": 3, "to form": 3, "moves": ["Al goes 4.87 Å"], "saddle, eV": {"r²SCAN": 0.76, "PBEsol": 0.71, "RPBE": 0.73}, "r²SCAN Vineyard prefactor from form 1, THz": 14.0}], "directions": {"along [010]": {"the hops in one period of r²SCAN's route, each in some orientation and sense": [2, 2], "limiting hop": {"r²SCAN": 2, "PBEsol": 2, "RPBE": 2}, "migration barrier, eV": {"r²SCAN": 0.61, "PBEsol": 0.57, "RPBE": 0.62, "spread": "0.06 eV, or 9% of their mean size"}, "form 1 isn't on this route, whose barrier from its own lowest form is, in eV": {"r²SCAN": 0.57, "PBEsol": 0.51, "RPBE": 0.5}, "activation energy, with its formation, eV": {"r²SCAN": 0.84}, "rates": {"r²SCAN unstable mode, i THz": 2.7, "r²SCAN Vineyard prefactor from form 1, in the fixed cell, THz": 6.4, "log10 of the passages over one such saddle each way, per second, over the number of defects in the lowest form": {"100 °C": {"r²SCAN": 4.6, "PBEsol": 5.1, "RPBE": 4.4, "spread": 0.7}, "300 °C": {"r²SCAN": 7.5, "PBEsol": 7.8, "RPBE": 7.3, "spread": 0.5}, "400 °C": {"r²SCAN": 8.2, "PBEsol": 8.6, "RPBE": 8.1, "spread": 0.5}}}, "log10 of the defect's own diffusion coefficient at 300 °C, in cm²/s": {"r²SCAN": -7.7, "PBEsol": -7.4, "RPBE": -7.8}, "log10 of δD, in cm³/s": {"100 °C": {"r²SCAN": -20.9, "spread": 0.0}, "300 °C": {"r²SCAN": -16.9, "spread": 0.0}, "400 °C": {"r²SCAN": -15.8, "spread": 0.0}}, "limiting saddle, in r²SCAN": {"moving atoms": [{"element": "Al", "off the straight line": 0.88, "neighbours": {"Ni": "1 at 2.46", "Al": "1 at 2.59, 1 at 2.64, 1 at 3.04, 1 at 3.06"}}], "structure": {"elements, in order": "Al24Ni16Al41Ni24", "positions": [[2.003, 1.7115, 6.5], [0.0, 0.0, 7.6564], [10.015, -6.5778, 8.8129], [6.009, -3.1549, 6.5], [4.006, -4.8664, 7.6564], [6.009, -1.7114, 8.8129], [6.009, 1.7115, 6.5], [4.006, 0.0, 7.6564], [6.009, 3.155, 8.8129], [6.009, 6.5779, 6.5], [4.006, 4.8664, 7.6564], [14.021, -1.7114, 8.8129], [10.015, -3.1549, 6.5], [8.012, -4.8664, 7.6564], [10.015, -1.7114, 8.8129], [10.015, 1.7115, 6.5], [8.012, 0.0, 7.6564], [10.015, 3.155, 8.8129], [10.015, 6.5779, 6.5], [8.012, 4.8664, 7.6564], [2.003, -1.7114, 8.8129], [14.021, 1.7115, 6.5], [12.018, 0.0, 7.6564], [6.009, -6.5778, 8.8129], [10.015, -5.5775, 6.5], [2.003, 0.7111, 8.8129], [6.009, -0.7111, 6.5], [6.009, -4.1553, 8.8129], [6.009, 4.1553, 6.5], [6.009, 0.7111, 8.8129], [14.021, -0.7111, 6.5], [6.009, 5.5775, 8.8129], [10.015, -0.7111, 6.5], [10.015, -4.1553, 8.8129], [10.015, 4.1553, 6.5], [10.015, 0.7111, 8.8129], [2.003, -0.7111, 6.5], [10.015, 5.5775, 8.8129], [6.009, -5.5775, 6.5], [14.021, 0.7111, 8.8129], [8.0186, -8.0278, 9.9466], [2.0044, -0.061, 11.0882], [7.9706, -6.5732, 12.242], [2.0599, 1.7022, 13.1787], [8.1423, 9.9673, 14.5766], [4.0009, -3.1662, 9.9382], [6.001, -4.8397, 11.114], [4.018, -1.7251, 12.206], [5.9981, -3.1092, 13.4148], [11.9967, 4.5567, 14.5059], [4.0006, 1.6956, 9.923], [6.0269, 0.0103, 11.1241], [4.0683, 3.155, 12.1571], [6.0108, 1.7374, 13.4373], [3.9796, -0.2697, 14.4926], [12.012, -3.1678, 9.9728], [6.0019, 4.9065, 11.1436], [12.0328, -1.7191, 12.2415], [5.9863, 6.6129, 13.4676], [4.0035, 4.2466, 14.6258], [8.0174, -3.1642, 9.9494], [10.0212, -4.8647, 11.141], [8.0141, -1.7152, 12.2149], [10.0135, -3.1127, 13.4024], [7.8652, -5.0897, 14.5711], [8.0153, 1.7027, 9.9492], [10.0174, 0.0024, 11.1376], [7.9964, 3.1496, 12.2144], [10.0057, 1.7487, 13.4222], [8.0174, -0.3173, 14.5128], [8.0074, 6.5821, 9.9813], [10.0035, 4.8817, 11.1332], [8.0003, 8.0343, 12.3424], [10.0305, 6.6083, 13.4153], [7.9985, 4.5537, 14.5184], [12.0198, 1.6941, 9.9457], [14.0129, -0.0038, 11.1467], [11.9947, 3.1503, 12.2011], [13.9903, 1.768, 13.4289], [12.0567, -0.2934, 14.521], [1.4621, 2.8303, 15.4932], [8.0135, -5.5771, 9.9663], [8.0177, -9.0048, 12.2331], [9.9811, -5.5818, 13.4819], [4.0207, -0.7205, 9.9403], [3.9989, -4.1373, 12.28], [6.0034, -0.6804, 13.4479], [4.008, 4.1573, 9.9483], [4.0266, 0.7162, 12.2443], [5.9927, 4.1653, 13.4602], [12.0198, -0.7259, 9.9588], [12.0018, -4.1639, 12.3892], [14.0981, -0.6345, 13.5071], [8.017, -0.7164, 9.9476], [8.01, -4.1396, 12.3208], [10.0327, -0.6805, 13.4637], [8.0064, 4.1598, 9.9531], [8.016, 0.7248, 12.301], [9.9969, 4.1801, 13.4472], [7.999, 9.0135, 9.9558], [7.9971, 5.5989, 12.3167], [2.0043, -0.7075, 13.3862], [12.0106, 4.1492, 9.945], [12.0121, 0.7284, 12.2994], [5.9587, -5.5386, 13.394]]}}}, "across [010]": {"the hops in one period of r²SCAN's route, each in some orientation and sense": [3, 1], "limiting hop": {"r²SCAN": 3, "PBEsol": 3, "RPBE": 3}, "migration barrier, eV": {"r²SCAN": 0.66, "PBEsol": 0.58, "RPBE": 0.64, "spread": "0.08 eV, or 13% of their mean size"}, "activation energy, with its formation, eV": {"r²SCAN": 0.89}, "rates": {"r²SCAN unstable mode, i THz": 2.5, "r²SCAN Vineyard prefactor from form 1, in the fixed cell, THz": 5.6, "log10 of the passages over one such saddle each way, per second, over the number of defects in the lowest form": {"100 °C": {"r²SCAN": 3.8, "PBEsol": 4.9, "RPBE": 4.2, "spread": 1.1}, "300 °C": {"r²SCAN": 6.9, "PBEsol": 7.6, "RPBE": 7.2, "spread": 0.7}, "400 °C": {"r²SCAN": 7.8, "PBEsol": 8.4, "RPBE": 8.0, "spread": 0.6}}}, "log10 of the defect's own diffusion coefficient at 300 °C, in cm²/s": {"r²SCAN": -7.7, "PBEsol": -7.0, "RPBE": -7.4}, "log10 of δD, in cm³/s": {"100 °C": {"r²SCAN": -21.2, "spread": 0.0}, "300 °C": {"r²SCAN": -16.9, "spread": 0.0}, "400 °C": {"r²SCAN": -15.7, "spread": 0.0}}, "limiting saddle, in r²SCAN": {"moving atoms": [{"element": "Al", "off the straight line": 0.11, "neighbours": {"Ni": "1 at 2.61", "Al": "3 at 2.64, 1 at 2.81, 1 at 3.11"}, "Bader charge": 0.27}, {"element": "Al", "off the straight line": 0.04, "neighbours": {"Ni": "2 at 2.37, 1 at 2.95", "Al": "1 at 2.63, 1 at 2.66"}, "Bader charge": 0.95}, {"element": "Al", "off the straight line": 0.04, "neighbours": {"Ni": "2 at 2.33, 1 at 2.52", "Al": "1 at 2.68, 1 at 2.81"}, "Bader charge": 1.18}], "structure": {"elements, in order": "Al24Ni16Al41Ni24", "positions": [[2.003, 1.7115, 6.5], [0.0, 0.0, 7.6564], [10.015, -6.5778, 8.8129], [6.009, -3.1549, 6.5], [4.006, -4.8664, 7.6564], [6.009, -1.7114, 8.8129], [6.009, 1.7115, 6.5], [4.006, 0.0, 7.6564], [6.009, 3.155, 8.8129], [6.009, 6.5779, 6.5], [4.006, 4.8664, 7.6564], [14.021, -1.7114, 8.8129], [10.015, -3.1549, 6.5], [8.012, -4.8664, 7.6564], [10.015, -1.7114, 8.8129], [10.015, 1.7115, 6.5], [8.012, 0.0, 7.6564], [10.015, 3.155, 8.8129], [10.015, 6.5779, 6.5], [8.012, 4.8664, 7.6564], [2.003, -1.7114, 8.8129], [14.021, 1.7115, 6.5], [12.018, 0.0, 7.6564], [6.009, -6.5778, 8.8129], [10.015, -5.5775, 6.5], [2.003, 0.7111, 8.8129], [6.009, -0.7111, 6.5], [6.009, -4.1553, 8.8129], [6.009, 4.1553, 6.5], [6.009, 0.7111, 8.8129], [14.021, -0.7111, 6.5], [6.009, 5.5775, 8.8129], [10.015, -0.7111, 6.5], [10.015, -4.1553, 8.8129], [10.015, 4.1553, 6.5], [10.015, 0.7111, 8.8129], [2.003, -0.7111, 6.5], [10.015, 5.5775, 8.8129], [6.009, -5.5775, 6.5], [14.021, 0.7111, 8.8129], [8.0121, -8.0406, 9.9639], [1.995, 0.0028, 11.1351], [8.0117, -6.5959, 12.1949], [2.124, 1.7669, 13.3092], [4.0085, -3.1606, 9.946], [6.0064, -4.8566, 11.1385], [3.9943, -1.7187, 12.2224], [6.0033, -3.1209, 13.4327], [11.9986, 4.5676, 14.5059], [4.0031, 1.701, 9.9359], [6.0168, -0.0052, 11.1288], [4.0583, 3.1692, 12.1925], [6.0259, 1.7477, 13.4196], [4.0115, -0.2836, 14.5023], [12.0154, -3.1606, 9.946], [6.016, 4.8914, 11.1246], [12.0296, -1.7187, 12.2222], [6.0378, 6.6142, 13.4339], [4.0251, 4.5674, 14.5057], [8.012, -3.1766, 9.9652], [10.0175, -4.8571, 11.1385], [8.012, -1.7326, 12.2328], [10.0206, -3.121, 13.4327], [8.0116, -5.3752, 14.5857], [8.012, 1.6972, 9.9513], [10.0073, -0.0052, 11.1289], [8.012, 3.1534, 12.221], [9.9982, 1.7476, 13.4195], [8.0119, -0.2958, 14.5183], [8.012, 6.5655, 9.9279], [10.0079, 4.8913, 11.1246], [8.0117, 8.0274, 12.1629], [9.9859, 6.6144, 13.4338], [8.0119, 4.6198, 14.5194], [12.0208, 1.701, 9.936], [14.029, 0.0034, 11.1352], [11.9661, 3.1691, 12.1927], [13.9006, 1.7668, 13.3107], [12.0122, -0.2841, 14.5025], [8.0114, 8.6648, 14.7504], [8.0135, 11.2965, 14.8765], [8.012, -5.5918, 9.9546], [8.0119, -9.0101, 12.4015], [10.0303, -5.5493, 13.4437], [4.0048, -0.7159, 9.9555], [3.9881, -4.1205, 12.2991], [6.0097, -0.6857, 13.4517], [4.0106, 4.157, 9.9493], [4.0243, 0.7196, 12.2774], [6.0225, 4.1827, 13.4419], [12.0192, -0.7159, 9.9555], [12.0357, -4.1205, 12.2991], [14.058, -0.6813, 13.4829], [8.012, -0.7289, 9.9538], [8.0119, -4.1716, 12.373], [10.0141, -0.6857, 13.4518], [8.012, 4.148, 9.9478], [8.012, 0.7208, 12.2961], [10.0014, 4.1828, 13.442], [8.012, 9.0236, 9.9519], [8.0119, 5.5977, 12.2725], [1.9653, -0.681, 13.4834], [12.0134, 4.157, 9.9493], [11.9998, 0.7196, 12.2779], [5.9932, -5.5491, 13.4435]]}}}}, "for reference, copper's adatom on (111), calculated alike": {"migration barrier, eV": {"r²SCAN": 0.05, "PBEsol": 0.05, "RPBE": 0.05}, "activation energy, with its formation, eV": {"r²SCAN": 0.94, "PBEsol": 0.99, "RPBE": 0.75}}, "run_times": ["r²SCAN relaxation of the crystal, and its stresses in each functional, in the DFT code (5 atoms): 54 s on 16 vCPUs (AMD EPYC).", "r²SCAN relaxation of the clean face in the DFT code (13 atoms): 10 s on 16 vCPUs (AMD EPYC).", "r²SCAN relaxation, 4 runs (104 to 105 atoms): 22 to 131 s each on 16 vCPUs (AMD EPYC, Intel Xeon, Intel Xeon 6975P-C).", "r²SCAN single point, with a search for lower electronic states, in the DFT code, 8 runs (104 to 105 atoms): 321 to 949 s each on 16 vCPUs (AMD EPYC, AMD EPYC 9R45, Intel Xeon, Intel Xeon 6975P-C, Intel Xeon Platinum 8488C).", "PBEsol single point, with a search for lower electronic states, in the DFT code (104 atoms): 13 s on one H100.", "RPBE single point, with a search for lower electronic states, in the DFT code (104 atoms): 14 s on one H100.", "r²SCAN vibrations in the DFT code (104 atoms): 55 s on one H100.", "search for forms and paths on a learned potential (105 atoms): 466 s on 16 vCPUs (AMD EPYC).", "r²SCAN single points on proposed structures in the DFT code, 2 runs (105 atoms): 11 to 19 s each on one H100.", "r²SCAN climbing-image elastic band in the DFT code, 3 runs (105 atoms): 468 to 761 s each on 16 vCPUs (Intel Xeon 6975P-C, Intel Xeon Platinum 8488C).", "r²SCAN climbing-image elastic band in the DFT code (105 atoms): 42 s on one H100.", "PBEsol single point, with a search for lower electronic states, in the DFT code, 7 runs (105 atoms): 95 to 402 s each on 16 vCPUs (AMD EPYC, AMD EPYC 9755, AMD EPYC 9R45, Intel Xeon, Intel Xeon 6975P-C).", "RPBE single point, with a search for lower electronic states, in the DFT code, 7 runs (105 atoms): 124 to 256 s each on 16 vCPUs (AMD EPYC, AMD EPYC 9755, Intel Xeon, Intel Xeon 6975P-C).", "r²SCAN vibrations, for some of the atoms, in the DFT code, 10 runs (105 atoms): 3,843 to 6,645 s each on 16 vCPUs (AMD EPYC 9755, Intel Xeon, Intel Xeon 6975P-C).", "r²SCAN vibrations, for some of the atoms, in the DFT code (105 atoms): 113 s on one H100."]}